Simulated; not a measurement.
{"fragment": "Ta(HI)(NH)I", "formula": "TaH2NI2", "face": "ε-TaN(10-11)", "about": "Part of a network of reactions for the thermal atomic layer deposition of TaN on itself. The slab was cut from the crystal at rev-vdW-DF2's lattice (a = 5.210, c = 2.913 Å), and is 9.2 Å thick, with its lowest 58% of atoms held and N outermost. In rev-vdW-DF2 it had the lowest surface energy of 12 endings with the film's own formula, of 4 low-index faces that aren't polar, each in its smallest cell. In rev-vdW-DF2's tests of this slab with Cl, CO and an adatom, a finer k-mesh than the energies' moved an energy of adsorption by up to 0.02 eV (0.7%), a wider cell (where the site was the same) by 0.006 eV (0.3%), and more held layers by 0.03 eV (1.1%), where the percentages are of those energies' mean size. Vibrations are taken on a rigid slab, so by the reduced mass the stretch of a bond to one of its N, other than H's, can be a quarter or more too low. The film is taken to be this form of the crystal, though it may grow in another, or be amorphous.", "method": "Plane-wave PAW DFT. rev-vdW-DF2 made the structures and vibrations, from starts that learned potentials proposed, and r²SCAN+rVV10, optB88-vdW and RPBE are single points on those structures. optB88-vdW is close kin to rev-vdW-DF2, so their agreement shows little, and RPBE has no dispersion, so it binds large fragments too weakly. A star marks what is adsorbed. Each fragment is alone in its cell on a clean face, where a film that grows is crowded and rough. Energies are electronic, with no zero-point energy unless they say so. The slab is Ta48N48, with its lowest 56 atoms held, in a cell of 1.12 nm² by 27.5 Å, with a dipole correction. Its k-mesh is 2×2 shifted for structures and 3×3 shifted for energies, which are extrapolated from a Gaussian smearing of 0.2 eV. Each energy had a search for lower electronic states. rev-vdW-DF2's also tested for a magnet, and the other methods have spin only where it found one. Free molecules and solids were relaxed in rev-vdW-DF2 too, in cells and meshes of their own, and each method has one cutoff for them and the slab. Atoms count as bonded within 1.22 times the sum of their covalent radii plus 0.1 Å, and hollows of different stacking aren't told apart. Wavenumbers are with the slab held still, so by the reduced mass the stretch of a bond to one of its atoms is too low, by up to about half where that atom is much the lighter.", "search": "The learned potential PET-MAD relaxed 112 starts, which were made by docking it at random sites. It then tried 64 changes to the lowest. Another learned potential relaxed 144 more starts. DFT relaxed 5 of the proposed structures.", "known_errors": ["Against 9 binding energies of H, O and small molecules on Ru, Rh and Ir, derived from measurements, the mean absolute error was 0.33 eV (29% of the mean size) in rev-vdW-DF2, 0.49 (43%) in r²SCAN+rVV10, 0.33 (29%) in optB88-vdW and 0.29 (25%) in RPBE. In rev-vdW-DF2, all of them were too strong. RPBE's error is mostly that of NH₃ and two alkanes, which it binds too weakly or not at all. In rev-vdW-DF2, 7 differences between them of over 0.2 eV (0.61 on average) were 25% off, and 100% had the right sign. So rev-vdW-DF2 missed our pass mark (0.2 eV and 25%, with differences under 50% off and 85% right in sign). Trends between faces are barely tested. No measured case had a halogen, a precursor or a large ligand, or was on Mo or a compound.", "In all 26 whole reactions that were checked against tabulated enthalpies (of metal halides, carbonyls and RuO₄), all four methods put the way from the gaseous precursor to the film too far uphill, by a mean 1.6 to 1.9 eV a molecule (47% to 57% of the mean size). Their spread doesn't show this error, and how it's shared among the steps is unknown.", "A random 75 early fragments were searched again, about three times as hard and from another seed. In rev-vdW-DF2 that found a state over 0.1 eV lower (3% of a mean formation energy) in 6 of them, by at most 0.8 eV. The larger ones among them had had about 50 to 65 starts on PET-MAD, where later ones have 112."], "first_starts_that_became_something_else_on_PET-MAD": {"Ta(NH)I2* + H*": 57, "Ta(NH)I* + H* + I*": 15, "TaH(NH)I2*": 10, "Ta(NH)I* + HI*": 9, "others": 1}, "formation_energy_eV": {"reaction": "Ta(solid) + 2 HI(g) + NH3(g) → Ta(HI)(NH)I* + 1.5 H2(g)", "rev-vdW-DF2": -4.13, "r²SCAN+rVV10": -4.5, "optB88-vdW": -4.39, "RPBE": -2.75, "range": "1.75 eV, 44% of their mean size (0.37 eV without RPBE)", "signs": "agree"}, "in_rev-vdW-DF2": {"bonded": "Ta to 1 N and 4 Ta; I to 1 Ta; N to 2 Ta", "bonds_to_the_slab_Å": {"Ta1–N(s)": [2.11], "Ta1–Ta(s)": [2.73, 2.86, 3.25, 3.27], "I4–Ta(s)": [2.91], "N5–Ta(s)": [2.16, 2.33]}, "own_bonds_Å": {"Ta1–I2": 2.8, "I2–H3": 1.72, "Ta1–I4": 2.87, "Ta1–N5": 2.01, "N5–H6": 1.03}, "bader_charge_e": -0.52, "bader_charges_e": {"Ta1": 1.2, "I2": -0.03, "H3": -0.1, "I4": -0.52, "N5": -1.46, "H6": 0.38}, "work_function_eV": {"clean": 4.28, "with_it": 3.9}, "d_band_centre_of_the_bonded_atoms_when_clean_eV": 0.9, "largest_move_of_a_slab_atom_Å": 0.19, "wavenumbers_cm-1": "24 27 37 59 79 102 136 149 163 258 302 412 457 552 693 770 1600 3313", "poses_and_their_eV_above_it_on_the_structures_mesh": [["Ta to 1 N and 4 Ta; I to 1 Ta; N to 2 Ta", 0.0], ["Ta to 1 N and 4 Ta; I to 1 Ta; N to 2 Ta", 0.09], ["Ta to 2 N and 4 Ta; I to 1 Ta; N to 2 Ta", 0.23], ["Ta to 2 N and 4 Ta; I to 1 Ta (×2); N to 2 Ta", 0.24]], "structure_Å": "Ta1 0.00 0.00 1.24; I2 2.20 0.82 2.77; H3 2.75 -0.24 4.00; I4 -0.98 -2.45 2.37; N5 -1.38 1.42 0.91; H6 -2.08 1.74 1.59; Ta(s) 0.92 0.32 -1.31; Ta(s) -2.54 0.30 -0.77; Ta(s) -0.39 2.77 -0.47; Ta(s) -0.45 -2.24 -0.48; N(s) 1.29 -1.22 0.11"}, "run_times": ["a search for a fragment's poses with the learned potential PET-MAD (102 atoms): 696 s on 16 vCPUs (AMD EPYC).", "relaxations with a learned potential, and not DFT (102 atoms): 35 s on one shared H100.", "rev-vdW-DF2 relaxation of a slab, 6 runs (96 to 102 atoms): 72 to 535 s each on 16 vCPUs (AMD EPYC, Intel Xeon).", "rev-vdW-DF2 single point on a slab, with a search for lower electronic states, 3 runs (96 to 102 atoms): 88 to 734 s each on 16 vCPUs (AMD EPYC, Intel Xeon).", "r²SCAN+rVV10 single point on a slab, with a search for lower electronic states, 2 runs (96 to 102 atoms): 280 to 902 s each on 16 vCPUs (AMD EPYC, Intel Xeon).", "optB88-vdW single point on a slab, with a search for lower electronic states, 2 runs (96 to 102 atoms): 127 to 351 s each on 16 vCPUs (Intel Xeon).", "RPBE single point on a slab, with a search for lower electronic states, 2 runs (96 to 102 atoms): 103 to 116 s each on 16 vCPUs (Intel Xeon).", "rev-vdW-DF2 force constants of an adsorbate by finite differences in the DFT code (102 atoms): 1,608 s on 16 vCPUs (Intel Xeon)."]}